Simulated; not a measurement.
{"film": "amorphous In–Ga–Zn oxide (In:Ga:Zn = 1:1:2)", "defect": "one H in an oxygen vacancy", "method": "Plane-wave PAW DFT in VASP 6.6.1, with the potentials In_d, Ga_d_GW, Zn, O and H, at 450 eV, in a periodic amorphous cell of about 72 metal atoms, made self-consistent at the one k-point (¼, ¼, ¼). Each run begins with a rough one in PBEsol, which in a charged cell gives a BRMIX warning, as it starts from neutral atoms. Every run is a single point at a structure that r²SCAN relaxed in our DFT code, in a cell that a learned potential had quenched. A defect's structure is a minimum from a search about one site. It needn't be the lowest there, nor its charge the stable one. The cell has one defect for about 100 O, and a uniform background cancels any charge. Its O are matched to the perfect film's by the least movement, which also names any vacant site, and a distance from the defect is from the nearest of that site and its H. r²SCAN and LAK are meta-GGAs, and HSE06 is a screened hybrid. A shift is a core electron's binding energy, as XPS sees it, less its element's mean in the perfect cell. An initial-state shift has no hole, and is that of the depth of r²SCAN's 1s level, for the metals too. A shift with the hole comes from the cost in total energy of taking an electron from one atom's O 1s, In 3d, Ga 2p or Zn 2p shell and out of the cell, while the valence electrons relax, without spin, and the atoms and the other core electrons are held. That cost less the 1s level's depth is set against its mean over eight O, or two atoms of that metal, drawn at random from the perfect cell, and the difference is added to the initial-state shift. A defect's cell is aligned with the perfect one on the levels of the half of the atoms that lie furthest from the defect. The atoms described are any hydroxyl's O, the nearest metal to any H on metal and, where electrons are trapped, the nearby metal or pair of metals whose spheres gain most s electrons in r²SCAN. Beside an H, those must also match the metals that hold the electrons in our DFT code. If that leaves no O or no metal, the most changed one is added, which is that within 4 Å whose 1s level the defect moves most, up or down. In, Ga and Zn count as bonded to O within 2.65, 2.35 and 2.5 Å, and to H within 2.45, 2.2 and 2.25, and H to O within 1.3.", "film's_making": "The film is modelled by 8 cubic, periodic and stoichiometric cells of 162 atoms, with no surface and no hydrogen of their own. A learned potential cooled each from a melt, at 30 K/ps from 1,900 to 700 K, at no pressure. Most compositions were cooled more slowly, but those like this one then tend to crystallise. r²SCAN relaxed the cells to zero pressure, though a cube keeps a shear stress of about 1 GPa, and aged them: it put a vacancy (neutral, and +2) or a proton at each O, or a hydride beside each metal atom, relaxed, undid that and relaxed again, and kept any form that was over 0.04 eV lower with no O–O or metal–metal bond. A wider search can still find lower ones. A sputtered or ALD film isn't made so, and its structure may differ.", "known_errors": "An initial-state shift can have the wrong sign beside a defect: in our first 450 or so defects, r²SCAN's hole added 0.4 to 1.0 eV at a hydroxyl, and took 0.3 to 1.0 eV from a metal with trapped electrons, 0.2 ± 0.1 from a hydride's metal and 0.1 ± 0.2 from an O beside a vacancy. Beside a charged defect that was alone, with no free carriers, the shifts would be roughly 0.2 eV higher for each positive charge and lower for each negative one, which can be 100% of them, and that isn't added. The few drawn atoms leave the zero of the shifts with a hole unsure by about 0.04 eV, or 8% of a shift of 0.5 eV. In five defects' cells, a cutoff of 600 eV or four k-points moved r²SCAN's shifts by at most 0.01 eV, or 2% of their mean size. Between gases, such shifts were within about 5% of those of PySCF with all electrons, though each metal had only two or three gases. No larger cell was tried, and no second code has repeated a film.", "lab_check": "Against hydroxyls' measured O 1s shifts in eight crystalline hydroxides and oxyhydroxides, r²SCAN's were 14% (0.16 eV) off on average, mostly too small, which passes our bar of 25%. LAK's and HSE06's were 12% off. In amorphous InGaZnO₄, ZnGa₂O₄ and ZnAl₂O₄, seven separations of O 1s from a metal's line, less the same in that metal's own oxide, were 92% (0.23 eV) off in r²SCAN, which misses that bar, though the sources themselves scatter by 0.1 to 0.3 eV. The shifts of metal–metal bonds in GaSe and InSe had the right sign and were 33% too small, but are too few for a test. No shift at a vacancy or a hydride was checked.", "series": "XPS shifts: single H atoms in oxygen vacancies in amorphous In–Ga–Zn oxide (In:Ga:Zn = 1:1:2)", "cell": {"name": "cell 3, site 122", "atoms_with_no_defect": "In18 Ga18 Zn36 O90", "side_Å": 12.61, "film's_density_g/cm³": 5.67}, "charge": "+1", "hydrogen_is": "H on metal", "metals_about_the_vacant_site_in_the_perfect_film": "InGaZn2", "atoms_within_4_Å_of_the_defect_or_described_below,_by_their_numbers_in_this_cell,_xyz_in_Å": "the vacant site: -0.23 0.49 -0.21; H 161: 0.00 0.00 0.00; Zn 51: -0.78 1.70 0.66; In 15: -1.51 -1.04 -0.21; O 154: -0.58 2.46 -1.32; O 138: -2.40 0.50 0.93; Ga 31: -0.83 1.02 -2.57; O 72: 0.95 1.90 1.57; O 149: -1.14 -1.09 -2.32; O 140: 2.67 0.38 -0.68; Zn 55: 2.26 -1.47 -0.97; O 81: -1.06 -2.54 1.17; O 112: 0.84 0.47 -3.14; O 94: -2.73 1.05 -2.02; Zn 62: 2.42 2.14 0.18; O 73: 1.94 -2.46 0.96; Ga 18: 0.50 -2.45 2.17; Zn 54: 0.67 0.84 3.21; O 88: -2.02 3.21 1.05; Zn 46: 2.39 1.37 -2.48; In 2: -2.66 3.11 -1.15; O 146: 0.46 -1.18 3.52; O 155: 1.53 -3.08 -1.75; O 132: -3.56 -1.44 -0.94; Zn 60: 0.66 4.06 -1.52; O 90: -1.33 0.99 3.57", "about_this_form": ["The film doesn't go back once this defect is undone, so its changes include a lasting rearrangement."], "atoms": [{"line": "O 1s of atom 154", "is": "the most changed O within 4 Å", "neighbours_(and_how_many_O_each_metal_has)": "Ga at 1.92 Å (5 O), Zn at 2.04 Å (4 O), Zn at 2.14 Å (4 O), In at 2.19 Å (6 O)", "from_the_defect_Å": 2.29, "in_the_perfect_film": "Ga at 1.91 Å (5 O), Zn at 1.92 Å (4 O), In at 2.09 Å (6 O), Zn at 2.43 Å (5 O)", "moved_from_there_Å": 0.68, "initial-state_shift_in_r²SCAN_eV": 0.12, "of_which_the_change_from_the_perfect_film_eV": 0.69, "shift_with_the_hole_eV": {"r²SCAN": -0.03, "LAK": -0.02, "HSE06": -0.02}}, {"line": "In 3d of atom 15", "is": "the nearest metal to an H on metal", "neighbours": "O at 2.09, 2.12, 2.14 and 2.20 Å; H at 1.85 Å; nearest metal Zn at 2.97 Å", "from_the_defect_Å": 1.85, "in_the_perfect_film": "O at 2.08, 2.11, 2.12, 2.12 and 2.16 Å; nearest metal Ga at 2.94 Å", "moved_from_there_Å": 0.18, "initial-state_shift_in_r²SCAN_eV": 0.12, "of_which_the_change_from_the_perfect_film_eV": 0.2, "shift_with_the_hole_eV": {"r²SCAN": 0.04, "LAK": 0.01, "HSE06": 0.02}}], "other_atoms_within_4_Å": {"columns": "the atom (and its neighbours), its distance from the defect in Å, its initial-state shift in r²SCAN, and the change in that from the perfect film, in eV", "rows": ["Zn 51 (4 O and 1 H, was 4 O) 1.59 0.12 0.32", "O 138 (In2GaZn) 2.45 -0.15 0.07", "Ga 31 (5 O) 2.49 0.23 0.60", "O 72 (Zn4) 2.56 0.51 0.25", "O 149 (In2GaZn) 2.78 -0.13 0.19", "O 140 (GaZn3) 2.78 -0.24 -0.15", "Zn 55 (4 O) 2.87 0.48 -0.09", "O 81 (In2Ga) 2.99 0.36 -0.17", "O 112 (GaZn2) 3.12 -0.49 0.18", "O 94 (In2GaZn) 3.14 -0.34 0.26", "Zn 62 (4 O) 3.15 0.45 0.27", "O 73 (InGaZn2, was GaZn3) 3.28 0.60 0.15", "Ga 18 (4 O) 3.32 0.41 0.10", "Zn 54 (4 O) 3.39 0.38 0.22", "O 88 (InZn3) 3.50 -0.48 -0.34", "Zn 46 (4 O) 3.58 -0.28 0.25", "In 2 (6 O) 3.70 0.05 0.21", "O 146 (GaZn3) 3.74 0.37 0.37", "O 155 (In2Zn) 3.86 -0.17 -0.23", "O 132 (In2Zn2) 3.91 0.21 0.07", "Zn 60 (4 O) 3.91 0.13 0.46", "O 90 (InGaZn2) 3.93 -0.06 0.05"]}, "initial-state_shifts_in_r²SCAN_of_the_cell's_89_O": {"mean_change_from_the_perfect_film_of_the_14_within_4_Å_eV": 0.1, "greatest_eV": {"here": 0.68, "at_the_same_sites_in_the_perfect_film": 0.83}, "number_over_+0.8_eV": {"here": 0, "at_the_same_sites_in_the_perfect_film": 1}}, "rough_addition_to_the_shifts_beside_the_defect_if_it_were_alone,_with_no_background_or_free_carriers,_as_a_point_charge_in_the_film's_calculated_static_permittivity_eV": 0.23, "mean_seconds_for_one_hole_on_16_vCPUs,_with_the_last_two_starting_from_r²SCAN's_orbitals": {"the start in PBEsol": 308, "r²SCAN": 486, "LAK": 585, "HSE06": 3034}, "run_times": ["r²SCAN ground state, with core levels and field gradients, in VASP, 2 runs (162 atoms): 491 to 858 s each on 16 vCPUs (AMD EPYC, Intel Xeon).", "single points with a core hole in r²SCAN, then LAK, then HSE06, in VASP, 2 runs (162 atoms): 3,593 to 5,237 s each on 16 vCPUs (AMD EPYC).", "LAK ground state, with core levels and field gradients, in VASP (162 atoms): 813 s on 16 vCPUs (AMD EPYC).", "HSE06 ground state, with core levels and field gradients, in VASP (162 atoms): 3,897 s on 16 vCPUs (AMD EPYC)."]}